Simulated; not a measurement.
{"material": "amorphous Si₁₉Ge₁₀Se₅₄Te₁₇", "family": "infrared chalcogenide glasses", "design": {"base": "Se", "second": "Te", "second_percent": 17, "third": "Si", "third_percent": 19, "fourth": "Ge", "fourth_percent": 10}, "nominal_atomic_percent": {"Ge": 10.0, "Se": 54.0, "Si": 19.0, "Te": 17.0}, "method": "One cell of this glass, which learned potentials quenched from the melt and DFT then relaxed. One cell's values scatter about the glass's. The melts were cooled under a load, which was chosen to bring six trial glasses near their measured densities. So fast a quench leaves more disorder than a real glass has, and the composition may really crystallise or unmix. VASP then calculated the cells in r²SCAN+rVV10 at one k-point, without spin. A cell counts as relaxed if no force is over 0.15 eV/Å. A learned potential proposes how the ions follow a strain or a field, and directions in which it slides are pinned. That can leave one cell's modulus a fifth too high. The moduli are Voigt's averages, an upper bound. Neighbours are counted within 0.4 Å of the sum of their covalent radii but not across four-membered rings, and their means are over the atoms. The mean bond length averages each kind of bond's median. The formation energy is from the elements' crystals and molecules, whose runs had their own cutoff and k-meshes, with no correction. The electrons' responses are plain r²SCAN's. The spectrum is of independent electrons on a finer mesh, with the empty bands raised by HSE06's shift. Tauc's line is fitted where α is 100,000 to 400,000 per cm. The index is at 1550 nm, from that spectrum alone. The index leaves out the defects' absorption, below the Tauc gap or under 0.25 eV in r²SCAN. A nearly gapless cell's index can be a fifth from the others'.", "check_against_measurements": {"summary": "Against measurements on chalcogenide films and glasses, this method's mean error, and its root-mean-square error in a change, were: density 3% low and 4% (32 cases, and 1 with no value); Young's modulus 14% low and 20% (32 cases); index 7% high and 11% (18 cases); dielectric constant κ 4% high and 24% (8 cases, and 2 with no value); Tauc gap 22% low and 29% (27 cases). Over amorphous materials of all sorts, they were 1% high and 2% for 50 bond lengths, and 1% high and 13% for 53 coordination numbers. Between like materials the Tauc gap did no better than predicting no change. There were too few cases to judge dielectric constant κ. No formation energy or thermal conductivity was compared.", "properties": {"density": {"bar": "met", "least_change_taken_as_resolved": "10%"}, "Young's modulus": {"bar": "missed, with an error in a change of 20%, against a bar of 13% and 44% for predicting no change", "least_change_taken_as_resolved": "22%"}, "refractive index": {"bar": "missed, with an error in a change of 11%, against a bar of 3.5% and 22% for predicting no change", "least_change_taken_as_resolved": "13%"}, "mean bond length": {"bar": "missed, with an error in a change of 2.7% among films, against a bar of 2% and 22% for predicting no change", "least_change_taken_as_resolved": "4%"}, "mean coordination number": {"bar": "missed, with an error in a change of 13% (15% among films), against a bar of 10% and 69% for predicting no change", "least_change_taken_as_resolved": "17%"}}, "failed": {"Tauc gap, between like materials": "an error in a change of 29%, against a bar of 9% and 24% for predicting no change"}}, "atoms_in_the_cell": {"Ge": 10, "Se": 54, "Si": 19, "Te": 17}, "density_g_per_cm3": 3.779, "youngs_modulus_gpa": 10.968, "mean_coordination": 2.56, "mean_bond_length_angstrom": 2.38, "formation_energy_ev_per_atom": -0.253, "bulk_modulus_gpa": 7.491, "shear_modulus_gpa": 4.366, "failures": [], "structure_from_the_learned_potential": {"cubic_cell_side_angstrom": 15.015, "positions_angstrom": {"Ge": [[5.976, 5.09, 11.683], [13.036, 9.336, 12.58], [11.981, 5.818, 13.149], [8.577, 4.081, 13.174], [10.646, 14.535, 1.234], [8.246, 13.106, 13.945], [10.463, 3.044, 7.158], [9.249, 9.053, 2.447], [13.609, 11.918, 9.918], [6.686, 10.931, 1.599]], "Se": [[4.462, 10.158, 2.082], [6.768, 2.911, 11.941], [0.21, 4.895, 10.343], [14.447, 9.85, 10.753], [6.166, 5.905, 9.456], [1.346, 1.53, 11.658], [0.338, 14.295, 5.143], [0.002, 10.647, 3.995], [4.454, 14.033, 12.023], [2.699, 11.493, 9.76], [2.549, 7.888, 5.041], [14.778, 13.741, 10.919], [7.912, 10.621, 3.628], [13.154, 10.897, 14.367], [2.385, 13.298, 2.476], [3.6, 5.302, 11.832], [10.526, 5.346, 11.274], [6.194, 13.06, 9.156], [5.833, 6.555, 1.667], [2.432, 7.299, 1.081], [9.76, 9.824, 6.136], [3.681, 3.732, 0.396], [9.458, 2.508, 9.261], [10.413, 3.163, 1.909], [1.955, 11.262, 13.497], [11.594, 9.413, 2.596], [0.099, 2.046, 8.291], [9.185, 6.672, 7.57], [2.716, 14.787, 8.689], [12.63, 2.08, 11.138], [12.144, 4.512, 8.064], [11.256, 12.082, 9.773], [2.864, 11.542, 5.829], [3.377, 3.715, 8.382], [12.125, 8.522, 8.764], [10.715, 9.199, 12.14], [6.089, 8.768, 7.11], [12.47, 7.126, 5.533], [7.382, 11.496, 12.412], [10.45, 6.466, 14.846], [0.509, 5.267, 6.562], [13.916, 7.182, 13.035], [0.266, 9.048, 7.381], [9.345, 6.785, 3.232], [7.372, 6.221, 13.161], [3.124, 4.718, 3.749], [12.898, 3.935, 14.235], [12.995, 5.754, 2.491], [1.196, 1.869, 2.594], [8.423, 9.794, 9.613], [2.724, 7.416, 8.982], [4.981, 1.456, 2.931], [14.623, 12.36, 7.783], [10.351, 12.587, 14.871]], "Si": [[10.687, 9.853, 9.945], [3.262, 2.857, 2.448], [3.933, 5.568, 9.581], [11.645, 4.817, 0.903], [1.123, 4.075, 8.398], [4.04, 13.331, 9.887], [11.336, 3.592, 9.985], [11.555, 7.278, 3.436], [8.297, 8.77, 7.567], [1.387, 12.415, 4.328], [6.562, 13.394, 11.396], [10.901, 8.008, 6.906], [1.423, 9.789, 5.578], [4.501, 8.249, 0.841], [1.208, 13.142, 9.216], [3.769, 5.588, 1.751], [1.589, 7.226, 7.01], [14.736, 2.658, 10.472], [1.978, 0.103, 3.802]], "Te": [[9.839, 1.653, 14.931], [6.258, 7.341, 4.972], [0.854, 1.546, 14.163], [8.89, 3.634, 5.145], [3.962, 0.791, 5.191], [2.564, 8.971, 12.525], [14.142, 14.296, 14.28], [8.363, 14.997, 12.176], [5.09, 8.706, 13.447], [12.141, 1.437, 5.948], [6.478, 13.417, 0.826], [9.123, 14.547, 3.379], [0.44, 10.472, 0.33], [6.384, 4.685, 5.631], [10.884, 14.099, 5.405], [13.195, 14.351, 1.839], [8.11, 9.328, 0.117]]}}, "structure_relaxed_by_dft": {"cubic_cell_side_angstrom": 15.009, "positions_angstrom": {"Ge": [[5.951, 5.094, 11.715], [13.047, 9.322, 12.603], [11.995, 5.823, 13.129], [8.569, 4.01, 13.13], [10.648, 14.557, 1.247], [8.278, 13.105, 13.968], [10.49, 3.017, 7.132], [9.219, 9.072, 2.43], [13.573, 11.903, 9.928], [6.642, 10.943, 1.585]], "Se": [[4.436, 10.102, 2.07], [6.729, 2.893, 11.939], [0.238, 4.916, 10.323], [14.435, 9.833, 10.755], [6.19, 5.919, 9.485], [1.322, 1.519, 11.68], [0.335, 14.31, 5.167], [14.982, 10.673, 4.008], [4.497, 13.997, 12.054], [2.673, 11.497, 9.816], [2.508, 7.902, 4.972], [14.71, 13.744, 10.943], [7.876, 10.638, 3.613], [13.182, 10.893, 14.372], [2.382, 13.308, 2.476], [3.562, 5.329, 11.812], [10.558, 5.392, 11.236], [6.183, 13.013, 9.163], [5.847, 6.534, 1.648], [2.452, 7.267, 0.953], [9.752, 9.879, 6.166], [3.665, 3.717, 0.355], [9.486, 2.531, 9.251], [10.471, 3.166, 1.918], [1.97, 11.213, 13.539], [11.565, 9.444, 2.585], [0.122, 2.051, 8.289], [9.175, 6.667, 7.447], [2.706, 14.776, 8.728], [12.646, 2.166, 11.162], [12.157, 4.534, 8.021], [11.212, 12.024, 9.802], [2.854, 11.542, 5.831], [3.408, 3.751, 8.351], [12.116, 8.475, 8.776], [10.714, 9.164, 12.174], [6.058, 8.75, 7.07], [12.469, 7.173, 5.514], [7.499, 11.502, 12.38], [10.446, 6.447, 14.83], [0.53, 5.262, 6.534], [13.94, 7.177, 13.09], [0.281, 9.045, 7.387], [9.316, 6.811, 3.248], [7.394, 6.146, 13.231], [3.104, 4.736, 3.708], [12.936, 3.944, 14.233], [12.989, 5.778, 2.508], [1.149, 1.883, 2.572], [8.4, 9.677, 9.63], [2.744, 7.434, 8.94], [4.946, 1.471, 2.914], [14.6, 12.35, 7.796], [10.349, 12.559, 14.925]], "Si": [[10.666, 9.787, 9.969], [3.227, 2.869, 2.418], [3.951, 5.596, 9.569], [11.671, 4.821, 0.902], [1.144, 4.083, 8.38], [4.037, 13.32, 9.914], [11.361, 3.646, 9.953], [11.532, 7.308, 3.425], [8.265, 8.754, 7.527], [1.381, 12.425, 4.333], [6.599, 13.371, 11.389], [10.897, 8.046, 6.897], [1.406, 9.796, 5.57], [4.525, 8.227, 0.776], [1.175, 13.142, 9.255], [3.774, 5.579, 1.704], [1.602, 7.224, 6.97], [14.754, 2.675, 10.475], [1.936, 0.122, 3.782]], "Te": [[9.822, 1.677, 14.921], [6.19, 7.229, 4.972], [0.869, 1.568, 14.195], [8.886, 3.563, 5.154], [3.909, 0.83, 5.167], [2.546, 8.942, 12.508], [14.261, 14.258, 14.384], [8.411, 14.978, 12.167], [5.108, 8.759, 13.391], [12.16, 1.413, 5.932], [6.398, 13.409, 0.759], [9.119, 14.582, 3.376], [0.45, 10.426, 0.372], [6.396, 4.613, 5.74], [10.851, 14.086, 5.415], [13.184, 14.4, 1.888], [8.065, 9.34, 0.099]]}}, "run_times": ["melt and quench on a learned NEP in LAMMPS, and an anneal on PET-MAD-S 1.6, 6 runs (100 atoms): 1,132 to 1,513 s each on 4 vCPUs (AMD EPYC).", "r²SCAN+rVV10 relaxation in VASP, 6 runs (100 atoms): 387 to 2,107 s each on 16 vCPUs (AMD EPYC, Intel Xeon).", "r²SCAN response to a field in VASP, 4 runs (100 atoms): 1,671 to 3,280 s each on 16 vCPUs (AMD EPYC).", "r²SCAN+rVV10 force constants in VASP, 4 runs (100 atoms): 580 to 866 s each on 16 vCPUs (AMD EPYC, Intel Xeon).", "r²SCAN+rVV10 elastic constants in VASP, 5 runs (100 atoms): 778 to 1,526 s each on 16 vCPUs (AMD EPYC, Intel Xeon).", "HSE06 levels in VASP, 4 runs (100 atoms): 168 to 296 s each on 16 vCPUs (AMD EPYC).", "r²SCAN optical spectrum in VASP, 4 runs (100 atoms): 617 to 935 s each on 16 vCPUs (AMD EPYC).", "r²SCAN+rVV10 elastic constants in VASP, with no result: 1,474 s on 16 vCPUs (AMD EPYC)."]}